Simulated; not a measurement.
{"formula": "MgCu3", "space_group": "Pm-3m", "property": "electric field gradients and quadrupole couplings", "method": {"name": "r²SCAN", "program": "dft", "known_error": "In our tests on 74 crystals, 83 quadrupole couplings of various elements lay typically 10% from the measured ones, and within 25% four times in five, though small ones can be far off."}, "notes": ["The gradients are for atoms at rest. Vzz is the tensor's principal value of largest size. A coupling is the size of eQVzz/h, for the isotope's tabulated quadrupole moment Q (Stone, IAEA, INDC(NDS)-0833, 2021)."], "caution": "The crystal's structure or ground state is in some doubt; see the notes after the results.", "structure": {"cell": {"a": 3.725}, "sites": [["Mg", "1a", 0, 0, 0], ["Cu", "3c", 0, 0.5, 0.5]], "relaxed_in": "r²SCAN", "starting_structure": "a calculated one from the Open Quantum Materials Database"}, "values": {"sites": {"Mg": {"Vzz_1e21_V_per_m2": 0.0}, "Cu": {"Vzz_1e21_V_per_m2": -1.88, "asymmetry": 0.0, "Vzz_axis": "along ⟨100⟩", "isotope": "63Cu", "quadrupole_coupling_size_MHz": 9.98, "highest_NQR_line_MHz": 4.99}}}, "ground_state": {"method": "r²SCAN", "program": "dft", "energy_above_hull_meV_per_atom": 71, "magnetic_order": "none"}, "notes_on_the_results": {"notes": ["Among the atoms of Cu, Vzz lies along 3 different directions.", "By Löwdin's projections, Cu's d orbitals hold 9.83 electrons, and dxy + dx²−y² − (dxz + dyz)/2 − dz² is +0.01, with z along the axis of Vzz. These counts move charge from anions to cations, so they compare only between sites with like neighbours, and to about 0.03 electron. A positive imbalance makes Vzz more positive, but uneven p orbitals, which aren't counted, often outweigh it.", "The remaining notes are on the crystal's structure and ground state.", "Another structure of this formula, one built by analogy with a form of MgAu₃, in space group P6_3/mmc, lies 14 meV per atom below the crystal."]}, "run_times": {"this_property": ["r²SCAN single point with electric field gradients, 2 runs (4 atoms): 14 s (18,522 k-points) and 22 s (8,788 k-points) on 4 vCPUs (Intel Xeon).", "r²SCAN single point (4 atoms, 4,394 k-points): 16 s on 4 vCPUs (Intel Xeon).", "Together these used 3.5 vCPU-minutes."]}}